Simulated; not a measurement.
{"formula": "CaPd4Si12", "space_group": "Im-3", "property": "electric field gradients and quadrupole couplings", "method": {"name": "r²SCAN", "program": "our DFT code", "known_error": "In our tests on 74 crystals, 83 quadrupole couplings of various elements lay typically 10% from the measured ones, and within 25% four times in five, though small ones can be far off."}, "notes": ["The gradients are for atoms at rest. Vzz is the tensor's principal value of largest size. A coupling is the size of eQVzz/h, for the isotope's tabulated quadrupole moment Q (Stone, IAEA, INDC(NDS)-0833, 2021).", "The gradient at Pd is what is left of large parts that cancel. In our repeats of gradients over 0.3 × 10²¹ V/m² that passed our other checks, our DFT code's and VASP's sizes differed by over a quarter at 3 of 36 sites of Pd and 12 of 55 of Pt."], "caution": "Some of these results are doubtful; see the notes after them.", "structure": {"cell": {"a": 8.361}, "sites": [["Ca", "2a", 0, 0, 0], ["Pd", "8c", 0.25, 0.25, 0.25], ["Si", "24g", 0, 0.1481, 0.3581]], "relaxed_in": "r²SCAN", "starting_structure": "a guess, made by putting other elements into a known structure and scaling its cell"}, "values": {"sites": {"Ca": {"Vzz_1e21_V_per_m2": 0.0}, "Pd": {"Vzz_1e21_V_per_m2": 1.86, "asymmetry": 0.0, "Vzz_axis": "along ⟨111⟩", "isotope": "105Pd", "quadrupole_coupling_size_MHz": 29.7, "highest_NQR_line_MHz": 8.9}, "Si": {"Vzz_1e21_V_per_m2": -1.85, "asymmetry": 0.6}}}, "ground_state": {"method": "r²SCAN", "program": "our DFT code", "energy_above_hull_meV_per_atom": 220, "magnetic_order": "none"}, "notes_on_the_results": {"notes": ["At Pd, a coarser mesh of k-points changes the gradient by 15%.", "Among the atoms of Pd, Vzz lies along 4 different directions.", "By Löwdin's projections, Pd's d orbitals hold 9.19 electrons, and dxy + dx²−y² − (dxz + dyz)/2 − dz² is −0.07, with z along the axis of Vzz. These counts move charge from anions to cations, so they compare only between sites with like neighbours, and to about 0.03 electron. A positive imbalance makes Vzz more positive, but uneven p orbitals, which aren't counted, often outweigh it.", "At Si, a coarser mesh of k-points may change the gradient by up to a quarter, or by 0.04 × 10²¹ V/m² where it is small."]}, "run_times": {"this_property": ["Our DFT code, r²SCAN single point with electric field gradients (17 atoms, 9×9×9 k-mesh): 6 s on 16 vCPUs (AMD EPYC).", "Our DFT code, r²SCAN single point with electric field gradients (17 atoms, 7×7×7 k-mesh): 9 s on 4 vCPUs (AMD EPYC).", "Our DFT code, r²SCAN single point (17 atoms, 7×7×7 k-mesh): 13 s on 4 vCPUs (AMD EPYC).", "Together these used 3.1 vCPU-minutes."]}}